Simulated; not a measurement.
{"title": "Diffusion of Pd through hexagonal NbN, by N vacancies", "series": ["Guests in hexagonal NbN, on the N site", "Pd in conducting nitrides, on a non-metal's site"], "method": "Plane-wave PAW DFT in our DFT code, in a neutral periodic cell of the ideal crystal, of fixed size, at 0 K, with no zero-point energy or spin–orbit coupling. The learned potential PET-OMat-S 1.0 proposed starting structures, and gives none of the values. r²SCAN relaxed them with quicker settings: a 2×2×2 k-mesh, a smearing of 0.2 eV, coarser grids, larger cores for a host's late metals, and plane waves that fade out around 390 eV. r²SCAN's energies are single points at those structures, on a 6×6×6 mesh (interpolated from a coarser one) with that cutoff at 510 eV and a search for lower electronic and magnetic states, and are extrapolated from a smearing of 0.1 eV to none. PBEsol, RPBE and optB86b-vdW gave single points on the coarse mesh, with spin only where r²SCAN has moments and with those structures stretched to each one's own lattice, and take r²SCAN's correction for the mesh.", "search": "The potential found 7 forms and tried 41 paths between them. r²SCAN then made 8 relaxations, screened the saddles that could matter by single points, and made 6 climbing-image elastic bands, from bent starts. No saddle's vibrations were calculated. The search allows one vacancy, within 5.2 Å of the guest, and at most one host atom on a wrong site, so it leaves out clusters of vacancies. This is diffusion through the perfect lattice, while in a real film grain boundaries are often much faster.", "definitions": "The migration barrier is the highest saddle of the lowest path found on which the guest can travel without end, over the defect's lowest form. The pair has to travel as a whole, so the vacancy must also get round the guest, or leave it and come back. A binding energy is positive where the two attract. The activation energies are the highest saddle over the lone guest on its site, with and without the cost of making the vacancy, and hold at low temperature while few guests are paired. But where a vacancy costs less than the binding energy, most guests on these sites are paired in equilibrium, so the one with equilibrium vacancies counts from the pair, and equals the migration barrier. Clusters aren't allowed for. A guest that prefers another sort of site has to pay that difference too. A removed host atom goes to a reservoir at either of two limits. Each is where the host meets that pure element (body-centred cubic Nb; N₂ gas) or, if that comes first, where the other element's vacancies cost nothing. Each method has its own limits, which are named as in r²SCAN. These are outer bounds, which ignore antisites, the host's other compounds and any that the guest would form. A relaxation volume is by how much the defect would swell the crystal at a fixed shape (which the bulk modulus also assumes), and directions are on the conventional cell's three axes.", "known_errors": "Against measurements, the main method's activation energies with equilibrium vacancies, taken at a pure element's chemical potential or midway between the two and not at these records' narrower limits, were 51% off on average (2.25 eV, and at worst 101% too high, for Mo in MoSi₂) for 10 cases in TiC, ZrC, NbC, NiAl, MoSi₂, TiSi₂, CoSi₂ and TiN, and 9 were too high. That misses our mark for the values. The other functionals erred alike. The cell's size and the search's limits explain a part. The rest, which wasn't tested, is probably that real samples are off stoichiometry, and diffuse by clusters of defects or along boundaries. So diffusion in a real film may be many decades faster. The barrier wasn't checked apart from the other terms. In tests, a final mesh 1.6 times as dense moved 9 barriers by 0.01 eV on average (0.4% of their size, and 0.03 eV at most), and 21 vacancies' formation energies by 0.03 eV on average (1.4% of their size, and 0.13 eV at most). Cells of twice the size moved 14 barriers by 0.09 eV on average (3.0% of their size, and 0.39 eV at most), and 12 vacancies' formation energies by 0.07 eV on average (2.3% of their size, and 0.29 eV at most). VASP in our DFT code's place moved 7 barriers by 0.01 eV on average (0.3% of their size, and 0.02 eV at most), and 4 vacancies' formation energies by 0.01 eV on average (0.3% of their size, and 0.02 eV at most). The search can miss a lower path or form. Of 53 routes that a test searched again, twice as hard and with other potentials, 4 ended with a saddle or a resting form over 0.1 eV lower, and 2 with one that much higher, by up to 23% of the barrier. Binding energies are less sure in proportion. The denser mesh moved 7 of them by 0.03 eV on average (9% of their size, and 0.06 eV at most), and the larger cells moved 10 by 0.04 eV (10%, and 0.14 eV at most).", "doubts": ["Some of these results are doubtful; see the notes after them."], "host": {"name": "hexagonal NbN", "structure": "WC type", "space_group": "P-6m2 (187)", "r²SCAN lattice constants, Å": [2.953, 2.953, 2.876], "r²SCAN bulk modulus, GPa": 332, "supercell": "128 sites, at least 11.5 Å from their images", "formation energy, eV per atom": {"r²SCAN": -1.33, "PBEsol": -1.33, "RPBE": -0.95, "optB86b-vdW": -1.34}, "r²SCAN mean Bader charges, e": {"Nb": 1.59, "N": -1.59}, "r²SCAN chemical potentials, in eV from the pure elements'": {"Nb-rich": {"Nb": 0.0, "N": -2.66}, "N-rich": {"Nb": -2.66, "N": 0.0}}}, "values": {"migration barrier, eV": {"r²SCAN": 3.27, "PBEsol": 2.96, "RPBE": 2.91, "optB86b-vdW": 3.02}, "vacancy's formation energy, eV": {"against pure N": {"r²SCAN": 4.62, "PBEsol": 4.64, "RPBE": 3.73, "optB86b-vdW": 4.63}, "Nb-rich": {"r²SCAN": 1.96, "PBEsol": 1.97, "RPBE": 1.82, "optB86b-vdW": 1.96}, "N-rich": {"r²SCAN": 4.62, "PBEsol": 4.64, "RPBE": 3.73, "optB86b-vdW": 4.63}}, "activation energy with equilibrium vacancies, eV": {"Nb-rich": {"r²SCAN": 4.68, "PBEsol": 4.23, "RPBE": 4.09, "optB86b-vdW": 4.32}, "N-rich": {"r²SCAN": 7.34, "PBEsol": 6.89, "RPBE": 6.0, "optB86b-vdW": 6.99}}, "binding energy of the lowest pair, eV": {"r²SCAN": 0.55, "PBEsol": 0.7, "RPBE": 0.64, "optB86b-vdW": 0.67}, "activation energy at a fixed concentration of vacancies, eV": {"r²SCAN": 2.72, "PBEsol": 2.26, "RPBE": 2.27, "optB86b-vdW": 2.36}, "r²SCAN binding energy of a pair 5.11 Å apart, partly with the quicker settings, eV": -0.03, "the path's highest hop that moves the guest": {"in which": "the guest moves 2.68 Å", "its top over the lowest pair, eV": {"r²SCAN": 0.87, "PBEsol": 1.07, "RPBE": 0.92, "optB86b-vdW": 1.05}}, "directions": "That barrier is for travel within the (0 0 1) plane or any equivalent. A vacancy that goes further than 5.2 Å from the guest wasn't tried, and might open more directions at that barrier.", "migration barrier in all three dimensions (an upper bound), eV": {"r²SCAN": 4.38, "PBEsol": 4.33, "RPBE": 3.9, "optB86b-vdW": 4.29}, "agreement": "r²SCAN, PBEsol, RPBE and optB86b-vdW put the migration barrier from 2.91 to 3.27 eV, a spread of 11% of r²SCAN's value."}, "rates": {"about": "Each is log₁₀ of a rate in s⁻¹, as ν exp(−E/kT) with that functional's energy. ν is 11 THz, the frequency in a sine-shaped well of the limiting hop's r²SCAN height, length and mass. That leaves out the entropy and the number of equivalent hops, which can add two or more decades, and an error of 0.1 eV is 0.75 decades at 400 °C.", "one pair's passages over the highest saddle": {"100 °C": {"r²SCAN": -31.1, "PBEsol": -26.9, "RPBE": -26.3, "optB86b-vdW": -27.8}, "400 °C": {"r²SCAN": -11.5, "PBEsol": -9.1, "RPBE": -8.8, "optB86b-vdW": -9.6}, "800 °C": {"r²SCAN": -2.3, "PBEsol": -0.9, "RPBE": -0.6, "optB86b-vdW": -1.2}}}, "the lowest form, in r²SCAN": {"form": "The guest is on a site of N, 0.57 Å from its centre. Empty or shared sites: Nb (1.7 Å from the guest), N (3.6 Å from the guest). An atom of Nb (2.4 Å from the guest) lies off the sites, 2.15 Å from an atom of N.", "guest's nearest atoms' distances, Å": {"Nb": [2.37, 2.39, 2.41, 2.43, 2.67, 2.72], "N": [2.66, 2.67, 2.77, 2.97]}, "guest's Bader charge, e": -0.9, "guest's Bader volume, Å³": 16.0, "guest's moment, μB": 0.0, "relaxation volume, Å³": 13.7, "atoms around the guest (x y z from it, Å)": "Nb -1.99 0.62 1.14; Nb 1.28 0.66 -1.91; Nb -0.39 -2.09 1.14; Nb 1.79 0.54 1.55; N -0.40 -0.30 2.61; Nb -1.84 0.62 -1.84; N 1.20 2.34 -0.45; Nb -0.33 -1.98 -1.83; N 2.73 -0.25 -0.43; N -1.83 2.31 -0.38; N 1.13 -2.85 -0.40; N -0.33 -0.25 -3.26; Nb -0.31 3.11 1.05; N -3.30 -0.24 -0.37; N -1.80 -2.83 -0.36; Nb 2.62 -2.01 1.01"}, "the highest saddle, in r²SCAN": {"on a hop in which": "an atom of N moves 3.11 Å", "that atom's nearest atoms' distances, Å": {"Nb": [2.1, 2.1, 2.2, 2.2, 2.67, 2.67], "Pd": [2.12]}, "guest's nearest atoms' distances, Å": {"N": [2.12], "Nb": [2.36, 2.36, 2.4, 2.4, 2.49, 2.49]}, "guest's Bader charge, e": -0.78, "guest's Bader volume, Å³": 14.2, "guest's moment, μB": 0.0, "relaxation volume, Å³": 16.7, "atoms around the guest (x y z from it, Å)": "N 1.52 -1.47 0.00; Nb -1.67 0.71 1.51; Nb -1.67 0.71 -1.51; Nb 1.70 0.71 1.53; Nb 1.70 0.71 -1.53; Nb 0.00 -2.00 1.49; Nb 0.00 -2.00 -1.49; N 1.55 2.36 0.00; N -1.56 2.39 0.00; N -0.01 -0.23 2.93; N -0.01 -0.23 -2.93; N -3.05 -0.18 0.00; N -1.47 -2.78 0.00; Nb 0.00 3.18 1.43; Nb 0.00 3.18 -1.43"}, "path": {"about": "Energies here are r²SCAN's with the quicker settings, over form A, which is the lowest with the final ones. These hops can be repeated without end, and each round advances the guest by 2.56 Å along [2 1 0] on average.", "forms": {"A": {"energy, eV": 0.0, "form": "The guest is on a site of N, 0.57 Å from its centre. Empty or shared sites: Nb (1.7 Å from the guest), N (3.6 Å from the guest). An atom of Nb (2.4 Å from the guest) lies off the sites, 2.15 Å from an atom of N."}, "B": {"energy, eV": 0.02, "form": "The guest is on a site of N, 0.14 Å from its centre. Empty site: N (2.8 Å from the guest)."}}, "hops": [{"from": "B", "to": "B", "in which": "an atom of N moves 3.11 Å", "top, eV": 3.24}, {"from": "B", "to": "B", "in which": "an atom of N moves 2.94 Å", "top, eV": 2.62}, {"from": "B", "to": "B", "in which": "the guest moves 2.68 Å", "top, eV": 0.9}]}, "notes_on_the_results": {"doubts": ["A host atom's hop limits the path, and atoms can take wrong sites well under its top. Cycles with two host atoms on wrong sites weren't tried, so the barrier is an upper bound.", "The host's atoms are arranged otherwise in the lowest pair than round the lone vacancy. The other methods take r²SCAN's choice for each, which may itself make their binding energies differ."]}, "run_times": ["r²SCAN relaxation of the perfect supercell, in our DFT code (128 atoms): 78 s on 16 vCPUs (AMD EPYC).", "r²SCAN single points at the full cutoff, on the fine mesh with a search for lower electronic states, and on the coarse mesh, in our DFT code, 2 runs (127 to 128 atoms): 504 to 542 s each on 16 vCPUs (AMD EPYC).", "single points in PBEsol, RPBE, optB86b-vdW, in our DFT code, 2 runs (127 to 128 atoms): 111 to 119 s each on 8 vCPUs (AMD EPYC).", "relaxations of a reference crystal or molecule in each functional, in our DFT code, 8 runs (1 to 2 atoms): 7 to 22 s each on 8 vCPUs (AMD EPYC, Intel Xeon).", "a search for forms and paths with the learned potential PET-OMat-S 1.0, which only proposes structures (127 atoms): 416 s on 8 vCPUs (Intel Xeon).", "a stretch of the search for the lowest path, which is many r²SCAN relaxations and elastic bands, in our DFT code (127 atoms): 156 s on one H100.", "r²SCAN single points at the full cutoff, on the fine mesh with a search for lower electronic states, and on the coarse mesh, in our DFT code, 6 runs (127 to 128 atoms): 32 to 63 s each on one H100.", "single points in PBEsol, RPBE, optB86b-vdW, in our DFT code, 2 runs (127 to 128 atoms): 13 to 80 s each on one H100.", "a search for single sites' forms with the learned potential PET-OMat-S 1.0, which only proposes structures, 2 runs (127 to 128 atoms): 72 to 200 s each on 4 vCPUs (AMD EPYC, Intel Xeon).", "r²SCAN relaxations of one site, in our DFT code, 2 runs (127 to 128 atoms): 66 to 126 s each on 8 vCPUs (AMD EPYC, Intel Xeon 6975P-C)."]}